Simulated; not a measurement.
{"formula": "C6H14O", "space_group": "C2/m", "property": "Bader charges", "method": {"name": "r²SCAN+rVV10, with Bader's analysis of the density", "program": "our DFT code", "known_error": "In our tests on over 100 crystals, our DFT code's and VASP's mean charges of an element differed by 0.01 e in the median, and by about 0.3 e at most, in perchlorates, where our DFT code's match a calculation with all the electrons."}, "notes": ["Sites are numbered by element in the order of the structure's list, and are given only where an element's atoms differ by 0.05 e or more.", "A Bader charge is not an oxidation state: in a salt it's usually smaller, and in an alloy it also counts how the atoms share the space.", "Our own script averages the atoms' charges, and gives any maximum of the density on a bond between two like atoms of a non-metal or metalloid to those atoms.", "The remaining notes are on the crystal's structure and ground state.", "In a crystal of molecules, the gap in r²SCAN+rVV10 was typically 35 to 45% narrower than by G₀W₀ in our tests."], "values": {"mean_charges_e": {"C": 0.16, "H": 0.01, "O": -1.12}, "charges_of_unlike_sites_e": {"C1": -0.01, "C2": 0.53, "C3": 0.53, "C4": -0.01, "C5": -0.04, "H1": 0.02, "H2": -0.01, "H3": 0.0, "H4": 0.01, "H5": 0.0, "H6": 0.05, "H7": 0.02, "H8": -0.01}, "mean_basin_volumes_Å3": {"C": 8.6, "H": 6.7, "O": 13.1}}, "structure": {"cell": {"a": 14.617, "b": 7.4, "c": 6.041, "beta": 101.94}, "sites": [["C", "4i", 0.0975, 0, 0.2558], ["C", "4i", 0.2029, 0, 0.3243], ["C", "4i", 0.3391, 0, 0.1487], ["C", "4i", 0.3516, 0, 0.9048], ["C", "8j", 0.1178, 0.3302, 0.7287], ["H", "4i", 0.0664, 0, 0.4053], ["H", "4i", 0.4256, 0, 0.8974], ["H", "8j", 0.0435, 0.3239, 0.7325], ["H", "8j", 0.073, 0.1192, 0.1545], ["H", "8j", 0.1229, 0.3312, 0.5508], ["H", "8j", 0.1519, 0.2091, 0.8105], ["H", "8j", 0.1813, 0.38, 0.1823], ["H", "8j", 0.2272, 0.1192, 0.4282], ["O", "4i", 0.2387, 0, 0.1237]], "relaxed_in": "r²SCAN+rVV10", "starting_structure": "a measured one from the Crystallography Open Database"}, "ground_state": {"method": "r²SCAN+rVV10", "program": "our DFT code", "energy_above_hull_meV_per_atom": 78, "magnetic_order": "none"}, "notes_on_the_results": {"notes": ["The remaining notes are on the crystal's structure and ground state.", "Its volume ends 9% smaller than in the measured structure from which it began. The calculation leaves out thermal and zero-point expansion."]}, "run_times": {"this_property": ["Our DFT code, r²SCAN+rVV10 single point with Bader charges (42 atoms, 120 k-points): 13 s on 16 vCPUs (AMD EPYC)."]}}